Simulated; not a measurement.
{"formula": "Lu2Ti2O7", "space_group": "C2/m", "property": "spin–orbit splittings at the band edges", "method": {"name": "r²SCAN with spin–orbit coupling", "program": "dft", "known_error": "In our tests on 11 semiconductors with no atom heavier than tellurium, r²SCAN's split-off energies were typically 5% under the measured ones (in Carrier and Wei, arXiv:cond-mat/0403409), while its gaps are usually too narrow, and its spin splittings have had only one test against measurement (Sakano et al., arXiv:1205.3005)."}, "notes": ["The bands, and so the gap, were made self-consistent with spin–orbit coupling, with no atom moved.", "The crystal has an inversion, which with time reversal keeps every level twofold, so no band's spins are split.", "r²SCAN puts lutetium's filled 4f level too high, so it may form the valence top here or mix into it, where a real crystal's doesn't.", "Coordinates of k are in the reciprocal axes of the conventional cell.", "The remaining notes are on the crystal's structure and ground state.", "In a wide-gap oxide of Ti, V, Nb, Ta, Mo or W, the gap in r²SCAN is typically 0 to 15% below the measured edge of absorption, by our tests."], "values": {"r²SCAN_gap_without_the_coupling_eV": 4.13, "r²SCAN_gap_with_the_coupling_eV": 4.01, "valence_top_at": "zone-boundary point k = (0, 1, 0.5)", "conduction_bottom_at": "near k = (0.4, 0.02, −0.17)", "valence_spin_splitting_meV": 0, "valence_spin_splitting_coefficient_α_eV_Å": 0, "conduction_spin_splitting_meV": 0, "conduction_spin_splitting_coefficient_α_eV_Å": 0}, "structure": {"cell": {"a": 6.604, "b": 9.221, "c": 5.217, "beta": 100.91}, "sites": [["Lu", "4g", 0, 0.3115, 0], ["Ti", "4i", 0.2488, 0, 0.3995], ["O", "2c", 0, 0, 0.5], ["O", "4i", 0.4271, 0, 0.7246], ["O", "8j", 0.2315, 0.1658, 0.2053]], "relaxed_in": "r²SCAN", "starting_structure": "a calculated one from the Alexandria database"}, "ground_state": {"method": "r²SCAN", "program": "dft", "energy_above_hull_meV_per_atom": 21, "magnetic_order": "none"}, "notes_on_the_results": {"notes": ["Without the coupling, neither edge is a threefold level that lies clear of the other bands, so no split-off energy is given.", "The remaining notes are on the crystal's structure and ground state.", "The crystal lies 21 meV per atom above another structure of this formula, one built by analogy with a form of Tb₂Ti₂O₇, in space group P2_1."]}, "run_times": {"this_property": ["r²SCAN+SOC single point with band energies (11 atoms, 64 k-points, with a search for the band edges over many further k-points): 11 s on 16 vCPUs (AMD EPYC)."]}}